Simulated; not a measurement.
{"formula": "Mn5Sb", "space_group": "Cmmm", "property": "relaxed structure and formation energy", "method": {"name": "r²SCAN", "program": "dft", "known_error": "On magnetic metals in our tests, it missed measured formation enthalpies by 0.08 eV per atom and volumes by 2% on average. Its competing phases and elements may have used any of our builds. Put on one zero, their energies agreed within 0.13 meV per atom in nine of ten, but about one magnetic run in fifty ended in another state."}, "notes": ["A learned potential took the relaxation's first steps, and DFT finished it. No distortion of lower symmetry was looked for, except any that an order of spins or orbitals brings, so the crystal may be unstable against one.", "The values with spin–orbit coupling rest on a further run, with no atom moved and the spins started along c. All the others leave it out.", "The hull is built from a list of measured and predicted phases of these elements, in the same method. Most of those were relaxed by a learned potential and then loosely by DFT, which in a few left the potential's cell as it was.", "In our tests the cohesive energies of 22 transition metals missed by 0.4 eV per atom on average, and a compound carries its elements' errors in proportion.", "The states at the Fermi level are averaged over about 0.1 eV.", "A label such as Mn1 counts that element's sites, in the structure's order.", "Our list of phases has no other structure of this formula, so none was compared.", "A non-collinear magnetic order, of which none was calculated, may be lower.", "r²SCAN can give a metal moments that are too large, or that the real one lacks, and can choose the wrong order.", "r²SCAN's large moments on Mn made several metals' volumes over 5% too large in our tests."], "caution": "Some of these results are doubtful; see the notes after them.", "values": {"formation_energy_eV_per_atom": -0.055, "energy_above_hull_meV_per_atom": 34, "cohesive_energy_eV_per_atom": 3.17, "band_gap_eV": 0.0, "states_at_fermi_level_per_eV_per_atom": 0.65, "unenhanced_sommerfeld_coefficient_mJ_per_K2_per_mol_of_atoms": 1.53, "density_g_per_cm3": 6.97, "volume_Å3_per_atom": 15.73, "magnetic_order": "ferrimagnetic", "kind_of_order_is_decided_in_this_method": false, "net_moment_μB_per_formula_unit": 3.12, "formation_energy_with_spin_orbit_eV_per_atom": -0.053, "band_gap_with_spin_orbit_eV": 0.0, "states_at_fermi_level_with_spin_orbit_per_eV_per_atom": 0.66, "dimensions_of_bonding": 3, "is_polar": false, "nearest_neighbours_Å": {"Mn–Mn": 2.67, "Mn–Sb": 2.84}, "neighbours": {"Mn1": "8 Mn (4 at 2.84 and 4 at 2.86 Å) and 4 Sb at 2.85 Å [cuboctahedron]", "Mn2": "10 Mn at 2.68 to 2.85 Å and 2 Sb at 2.84 Å [cuboctahedron]", "Mn3": "10 Mn at 2.67 to 2.86 Å and 2 Sb at 2.86 Å [cuboctahedron]", "Sb": "12 Mn (4 at 2.84, 4 at 2.85 and 4 at 2.86 Å) [cuboctahedron]"}, "lowest_mixture_of_other_formulas": [{"formula": "Mn3Sb", "space_group": "Cmcm", "share_of_atoms": 0.667, "formation_energy_eV_per_atom": -0.133, "structure_is_by_analogy": true}, {"formula": "Mn", "share_of_atoms": 0.333}], "energy_above_that_mixture_meV_per_atom": 34}, "structure": {"cell": {"a": 4.039, "b": 11.588, "c": 4.033}, "sites": [["Mn", "2a", 0, 0, 0], ["Mn", "4i", 0, 0.3272, 0], ["Mn", "4j", 0, 0.1745, 0.5], ["Sb", "2c", 0.5, 0, 0.5]], "relaxed_in": "r²SCAN", "before_relaxation": {"source": "a calculated one from the Alexandria database", "space_group": "Cmmm", "cell": {"a": 3.841, "b": 10.671, "c": 3.801}, "sites": [["Mn", "2a", 0, 0, 0], ["Mn", "4i", 0, 0.3222, 0], ["Mn", "4j", 0, 0.1792, 0.5], ["Sb", "2c", 0.5, 0, 0.5]]}}, "notes_on_the_results": {"notes": ["The formation energy is relative to antiferromagnetic δ-Mn (lower in r²SCAN than its usual form) and rhombohedral Sb.", "The magnetic order is undecided, since most of the net moment is that of Mn spins, alone or in chains or layers, on which the other spins' couplings largely cancel, and no order was obtained that differs only in that these alternate.", "In its magnetic order, a distortion shifts atoms by up to 0.05 Å, which is averaged out in the structure that is given."]}, "run_times": {"relaxation_and_ground_state": ["The learned potential PET-OMat, first guess at the structure, which DFT may not use (6 atoms): 9 s on 4 vCPUs (AMD EPYC).", "r²SCAN single point, 35 runs (spin-polarised): from 11 s (6 atoms, 120 k-points) to 70 s (6 atoms, 864 k-points) on 4 vCPUs (Intel Xeon), summing to 15 min.", "r²SCAN single point, 13 runs (12 atoms, spin-polarised): from 4 s (144 k-points, light settings) to 27 s (432 k-points) on 16 vCPUs, summing to 2.4 min.", "r²SCAN relaxation, 8 runs (spin-polarised): from 7 s (6 atoms, 378 k-points, 6 steps) to 27 s (6 atoms, 378 k-points, 9 steps) on 16 vCPUs, summing to 2.2 min.", "r²SCAN single point with band energies (6 atoms, 864 k-points, bands at 358 k-points, spin-polarised): 13 s on 16 vCPUs (AMD EPYC).", "r²SCAN single point with density of states (6 atoms, 192 k-points, 1,536-point k-mesh for the density of states, spin-polarised): 22 s on 16 vCPUs (Intel Xeon).", "r²SCAN+SOC single point with density of states (6 atoms, 192 k-points, 1,536-point k-mesh for the density of states): 37 s on 16 vCPUs (Intel Xeon).", "Together these used 2.5 vCPU-hours."]}}